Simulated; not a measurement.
{"material": "amorphous Si₇₇B₂₃ oxynitride with 48% N", "nominal_atomic_percent": {"B": 9.13, "N": 28.95, "O": 31.37, "Si": 30.55}, "how_its_cells_were_made": "The learned potential PET-MAD-S 1.6 cooled 6 melts of about 101 atoms (starting temperature 4100 to 4400 K) at 110 to 120 K/ps, with its pressure corrected to DFT's, to 45% of their starting temperature, and then to 300 K in a few ps. VASP, in r²SCAN+rVV10 without spin, then relaxed each glass's atoms and volume at 0 K. Springs kept the hot anions from pairing. So fast a quench leaves more disorder than a real glass has, and the composition may really crystallise or unmix.", "caution": "Some of these results are doubtful; see the notes after them.", "cell": "Number 1 of 6. One cell's values scatter about the glass's.", "atoms_in_the_cell": {"B": 9, "N": 29, "O": 32, "Si": 31}, "structure": {"method": "A learned potential's quench, last relaxed in r²SCAN+rVV10 by our DFT code.", "cubic_cell_side_angstrom": 10.967, "positions_angstrom": {"B": [[4.3, 9.84, 6.5], [1.21, 7.69, 3.07], [0.2, 7.46, 8.77], [7.09, 5.02, 7.8], [0.83, 10.31, 5.43], [7.74, 7.53, 0.8], [0.54, 3.67, 7.67], [9.72, 7.18, 6.99], [3.28, 0.08, 1.91]], "N": [[10.33, 2.02, 3.22], [3.58, 9.83, 2.25], [1.11, 8.57, 8.62], [9.61, 8.63, 7.28], [1.32, 0.3, 9.19], [4.82, 10.7, 7.27], [8.87, 6.34, 6.19], [4.72, 3.92, 6.76], [4.01, 7.26, 1.06], [3.33, 4.21, 1.2], [0.56, 10.77, 6.74], [8.21, 9.43, 9.85], [1.79, 4.4, 7.58], [0.03, 6.67, 7.53], [7.53, 4.08, 6.92], [3.95, 8.87, 5.6], [6.76, 1.56, 6.45], [7.61, 2.61, 2.78], [8.87, 0.08, 4.81], [5.1, 7.63, 3.47], [1.05, 8.85, 5.59], [6.93, 8.64, 5.31], [6.75, 6.1, 8.36], [0.05, 7.71, 2.54], [5.74, 6.45, 5.73], [2.46, 7.67, 3.6], [5.92, 3.79, 4.62], [6.47, 0.68, 9.34], [5.72, 5.06, 2.23]], "O": [[6.73, 10.79, 3.38], [7.71, 10.54, 7.22], [3.1, 1.96, 7.73], [5.28, 5.35, 10.56], [9.01, 8.26, 0.99], [0.97, 2.77, 0.95], [10.22, 7.37, 9.76], [1.47, 3.84, 3.18], [7.23, 0.4, 0.95], [2.56, 6.84, 6.44], [4.97, 7.7, 9.53], [5.56, 9.59, 0.09], [10.02, 10.4, 2.37], [0.11, 9.51, 10.87], [8.66, 8.69, 3.55], [2.45, 3.06, 5.46], [7.45, 6.94, 10.62], [0.72, 10.96, 4.26], [5.38, 2.05, 2.38], [2.96, 1.28, 1.54], [10.31, 4.11, 7.18], [9.6, 1.59, 6.96], [9.06, 3.84, 4.81], [3.51, 5.17, 4.51], [0.62, 2.4, 8.29], [0.96, 5.31, 5.22], [2.92, 9.32, 10.44], [7.54, 6.23, 3.88], [9.83, 10.88, 8.73], [2.85, 2.46, 10.19], [6.95, 7.59, 1.84], [9.93, 4.2, 2.29]], "Si": [[6.21, 0.47, 7.76], [1.45, 9.72, 9.86], [10.22, 0.42, 3.68], [4.9, 5.0, 5.35], [7.72, 9.81, 4.27], [2.17, 1.68, 9.01], [2.63, 2.81, 0.81], [6.08, 3.48, 2.94], [8.35, 0.88, 6.24], [6.23, 3.14, 6.18], [1.31, 5.84, 6.74], [3.12, 3.35, 6.94], [4.43, 5.39, 0.99], [9.09, 3.21, 3.31], [7.43, 6.9, 5.38], [6.79, 10.57, 10.53], [6.77, 1.12, 2.33], [9.05, 4.56, 6.24], [10.86, 0.85, 7.9], [2.1, 4.34, 4.53], [0.38, 9.1, 7.16], [6.07, 6.52, 9.78], [9.8, 8.79, 2.45], [0.27, 3.2, 2.32], [8.74, 9.77, 8.27], [4.32, 8.51, 10.79], [2.47, 8.02, 5.3], [9.69, 8.74, 10.5], [5.34, 8.0, 5.08], [6.29, 6.53, 2.86], [3.79, 8.18, 2.52]]}}, "density": {"method": "The volume that VASP's r²SCAN+rVV10 gave after the learned potential's quench.", "known_error": "It was 4% from the measured density (root mean square) in 45 oxide glasses and dense films.", "g_per_cm3": 2.37}, "thermal_conductivity": {"method": "Calculated by the harmonic theory of Allen and Feldman, in r²SCAN+rVV10 without spin, by our plane-wave PAW DFT code. That relaxed the cell's atoms again at its volume, to 0.003 eV/Å, and found its force constants by perturbation theory, at 500 eV and Γ. They were interpolated to 4×4×4 wavevectors, with the long-ranged forces of the Born charges. A mode's diffusivity sums its couplings to the others by the heat flux, and we gave that sum's delta function a Gaussian's standard deviation of 1.7 meV, which is four spacings of the lower half of the modes. The modes have Bose–Einstein statistics, and the structure is frozen at every temperature. Anharmonicity, the long free paths of sound waves, any electrons' heat and a film's interfaces are left out.", "known_error": "It usually reads low, and it failed its check on films. For about 55 bulk oxide glasses at room temperature, it gave a median 0.8 of the measured value, and 0.65 to 1.1 for eight in ten. About a quarter of those were measured as diffusivities, which we multiplied by our own heat capacities. For 19 oxide and nitride films the median was 0.8 too, but that range was 0.5 to 1.6, and it predicted the changes between one laboratory's films no better than assuming none. In–Zn and In–Ga–Zn oxides read 0.45 to 0.75, and no oxide of Hf or Zr could be checked. Other temperatures are nearly unchecked, and the cold values can be much lower still, as Si₃N₄'s was at 100 K.", "at_300_k_w_per_m_k": 0.918, "along_x_y_and_z_at_300_k_w_per_m_k": [0.953, 0.963, 0.837], "by_temperature_w_per_m_k": {"100 K": 0.388, "150 K": 0.58, "200 K": 0.725, "250 K": 0.834, "300 K": 0.918, "400 K": 1.03, "500 K": 1.1, "600 K": 1.15}}, "dielectric_response": {"method": "Perturbation theory in r²SCAN+rVV10 by our DFT code, on a shifted 2×2×2 mesh, with the ions' part from the harmonic modes at Γ. One soft mode can dominate that part in a cell.", "known_error": "These weren't themselves checked against measurements. In 356 oxide cells both constants were a median 2% above those of a method in VASP, whose static constant erred by about 25% against measured oxides. That one was 1.6 to 1.8 times too high for five of nine films with much La or Zr, and only 0.4 to 0.6 of the four highest measured constants, those of Nb₂O₅, SrTa₂O₆, LaLuO₃ and a bismuth borate.", "electronic_dielectric_constant": 2.83, "static_dielectric_constant": 5.24, "mean_born_charges_e": {"B": 1.89, "N": -2.07, "O": -1.78, "Si": 3.23}}, "notes_on_the_results": {"caution": ["In this cell, as last relaxed in r²SCAN+rVV10 by our DFT code, boron has only two neighbours within 2 Å at 4 of 9 sites. The learned potential's fast quench often leaves such atoms, which a real glass needn't have. In r²SCAN+rVV10, cells with them typically have a harmonic mode at 1,800 to 2,100 cm⁻¹, which cells without them lack."]}, "run_times": ["r²SCAN+rVV10 relaxation, perturbation theory with a field and Allen–Feldman sums in our DFT code (101 atoms): 327 s on 16 vCPUs (AMD EPYC)."]}